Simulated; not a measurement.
{"title": "H* + H* → H₂(g), at two neighbouring top atoms (Ga–H and Ga–H) on H-covered GaN(0001), with one Sc atom in the nearest like top site that isn't bonded to the site", "sort": "recombinative desorption", "process": "epitaxy on GaN from the vapour, or its doping, pretreatment or contamination", "equation": "H* + H* → H₂(g)", "surface": "H-covered GaN(0001), with one Sc atom in the nearest like top site that isn't bonded to the site: the face that ends in Ga. Three top atoms in four bear H. The site is two neighbouring top atoms (Ga and Ga), which each bear H. In the equation, * marks a group on the surface.", "series": [{"series": "recombinative desorption, as a guest atom changes (reaction: H* + H* → H₂(g); crystal: GaN; face: (0001); cover of the other sites: H; at two neighbouring top atoms (Ga–H and Ga–H), with one top atom in four uncovered)", "what_changes": "a guest atom", "here": "with one Sc atom in the nearest like top site that isn't bonded to the site"}, {"series": "recombinative desorption, as the reaction changes (crystal: GaN; face: (0001); cover of the other sites: H; site: two neighbouring top atoms; a guest atom: with one Sc atom in the nearest like top site that isn't bonded to the site)", "what_changes": "the reaction", "here": "H* + H* → H₂(g), at two neighbouring top atoms (Ga–H and Ga–H), with one top atom in four uncovered"}], "method": {"slab": "The slab has 8 atomic layers, and was built at the bulk's r²SCAN+rVV10 lattice constants. Its lowest two layers are held, as is the underside's ending of H on three dangling bonds in four and BF₃ on the fourth. The top's reconstruction and cover were chosen, and weren't tested against others. For this record DFT relaxed all but the 45 held atoms of the slab's 126 (Ga₄₇ScB₃N₄₈H₁₈F₉), in a periodic cell of 11.01 by 11.01 Å at 120° (1.05 nm²) that is 25 Å high.", "dft": "Plane-wave PAW DFT in our DFT code, with a cutoff of 570 eV (around which the plane waves fade out), a 2×2 mesh of k-points shifted from Γ by 0.5 and 0.5 of a step, Gaussian smearing of 0.02 eV and a dipole correction. Each gas is one molecule in a box, at the same cutoff. Structures were converged on r²SCAN+rVV10's own forces, to 0.03 eV/Å unless a doubt says otherwise, by our optimiser, in which a learned potential only chooses the next point. Each energy is then a single point with a search for lower electronic states, magnetic ones included. The values in HSE06-D3(BJ), rev-vdW-DF2, RPBE and ωB97M-V are such single points on r²SCAN+rVV10's structures, and not those methods' own minima or saddles. RPBE has no dispersion term, so can put a state that dispersion binds, as it does a large adsorbed molecule, far too high.", "search": "Paths were searched with the potential PET-MAD (PET-MAD-S 1.6, learned from r²SCAN without spin), with D3(BJ) added. From 1 choice of reacting atoms it relaxed 95 poses with the bonds half made, tried to climb from 1 of them to saddles, and drove the bonds from 10 other starts, and found 11 paths, repeats included. One of the lowest paths was then tried in DFT. Each saddle has a negative curvature in DFT, and was followed down on both sides. A lower path, or another reaction altogether, may exist.", "zero_point_terms": "They are harmonic, from the vibrations of 10 atoms at and around the reacting bonds, with all the others held. Each is for r²SCAN+rVV10's own states, and needn't suit a method whose value is between others."}, "known_errors": ["This sort of step missed our check against measurements. Against 6 measured barriers to the desorption of H₂ from Si, Ge and diamond, and of HCl and HBr from Ge, with zero-point terms added and the lowest of our mechanisms for each, r²SCAN+rVV10 was off by 0.33 eV on average (15% of their mean size), and too high in 4. On the same structures the error was 0.34 eV (15%) in HSE06-D3(BJ), 0.43 eV (19%) in rev-vdW-DF2, 0.49 eV (21%) in RPBE. Of 8 differences over 0.3 eV between those cases, r²SCAN+rVV10 had the right sign in 8, and was off by 0.63 eV (39%) on average. Most of the references rest on desorption peaks with an assumed prefactor, and are uncertain by about 15%. The largest misses, on diamond, are each for one mechanism. ", "In 94 random steps of this kind, a second search with two to four times the tries found a path more than 0.1 eV lower, or one with no barrier, in 6, where barriers averaged 1.0 eV. Six slower ones hadn't ended, and neither search can find a mechanism that wasn't among its routes.", "On our structures, mostly of non-metals, VASP's single points repeated 133 of r²SCAN+rVV10's barriers to 0.008 eV on average (1% of their mean size), and 159 reaction energies to 0.012 eV (1%). A finer k-mesh moved such values by under 0.01 eV on average (under 1%), and by 0.17 eV at most.", "Energies are electronic ones, extrapolated to no smearing, with no zero-point, thermal or entropy terms and no spin–orbit coupling. They hold for this slab and coverage, and the slab's size wasn't varied for this case."], "doubts": ["Some of these results are doubtful; see the notes after them."], "reacting_bonds": {"site_and_mechanism": "the two groups join and leave", "bonds_to_form": ["H125–H126"], "bonds_to_break": ["Ga6–H125", "Ga3–H126"]}, "outcome": "Two saddles were found on the path.", "values": [{"quantity": "barrier", "definition": "The energy of saddle 2 less that of intermediate 1. It's the path's largest rise from a minimum to a later saddle.", "eV": null, "withheld_because": ["Saddle 2 is only an onlooking H atom's hop, after the H₂ has left, so it isn't this step's."]}, {"quantity": "reverse barrier", "definition": "The energy of saddle 1 less that of intermediate 2. It's the largest such rise on the way back from the path's end.", "eV": null, "withheld_because": ["Saddle 2 is only an onlooking H atom's hop, after the H₂ has left, so it isn't this step's."]}, {"quantity": "reaction energy"}, {"quantity": "reaction energy before anything leaves"}, {"quantity": "desorption energy of what leaves", "definition": "The energy of the products apart less that of the path's end. It includes the surface's relaxation afterwards, and no barrier to it was searched for.", "eV": {"r²SCAN+rVV10": -0.8, "HSE06-D3(BJ)": -0.67, "rev-vdW-DF2": -0.82, "RPBE": -1.02}, "agreement": "The slab's 3 methods with dispersion agree on the sign, and span 0.15 eV, or 19% of r²SCAN+rVV10's value. RPBE, without dispersion, has the same sign as r²SCAN+rVV10.", "zero_point_term_to_add_eV": {"r²SCAN+rVV10": -0.06}}], "notes": ["Where two minima follow each other on the path, the saddle between them wasn't located. They can differ in conformation or in bonding.", "No rate is given, since the barrier or the vibrations that were calculated don't support one."], "states": {"about": "All of these are r²SCAN+rVV10's, unless a key names another method. An atom's number is its place in the cell, and a bonded neighbour is any atom within about 1.3 times the sum of the covalent radii, which at a saddle can be a mere contact. Energies count from the surface before the step, with any arriving gas far away. An imaginary wavenumber is from DFT's curvature along a direction that the optimiser's model gave, so its size is a lower limit. Stiff vibrations are the harmonic ones above 1300 cm⁻¹, of the atoms around the reacting bonds alone. Atoms' moments are Hirshfeld's. A slab's gap and edges are those of the whole thin slab at its k-points, surface states and underside included, so they aren't the material's own. Those points omit Γ, so they can overstate even the slab's gap, and serve only to compare states. Where a molecule has no bound empty level, its LUMO is a state of its box. The dipole is the whole cell's, and is positive where its positive end is on top.", "in_order": [{"state": "the surface before the step", "is": "a minimum", "energy_eV": 0.0, "lengths_Å": {"H125–H126": 3.2, "Ga6–H125": 1.55, "Ga3–H126": 1.55}, "stiff_vibrations_per_cm": [1507, 1991, 1999], "bonded_neighbours_Å": {"Ga3": "H126 1.55, N17 1.96, N13 1.98, N15 1.98", "Ga6": "H125 1.55, N17 1.95, N16 1.98, N20 1.99", "H125": "Ga6 1.55", "H126": "Ga3 1.55"}, "bader_charges_e": {"Ga3": 1.49, "Ga6": 1.48, "H125": -0.36, "H126": -0.36}, "gap_eV": {"r²SCAN+rVV10": 2.53, "HSE06-D3(BJ)": 3.44}, "band_edges_from_the_vacuum_eV": {"r²SCAN+rVV10": {"highest_filled": -6.72, "lowest_empty": -4.19}, "HSE06-D3(BJ)": {"highest_filled": -7.25, "lowest_empty": -3.81}}, "dipole_e_Å": 0.47}, {"state": "the path's start", "is": "a minimum", "energy_eV": 0.0, "lengths_Å": {"H125–H126": 3.2, "Ga6–H125": 1.55, "Ga3–H126": 1.55}}, {"state": "intermediate 1", "is": "a minimum", "energy_eV": -1.08, "lengths_Å": {"H125–H126": 3.33, "Ga6–H125": 1.56, "Ga3–H126": 1.55}, "stiff_vibrations_per_cm": [1884, 1920, 1977], "bonded_neighbours_Å": {"Ga3": "H126 1.55, N13 1.96, N17 1.97, N15 2.00", "Ga6": "H125 1.56, N17 1.94, N16 1.97, N20 1.98", "H125": "Ga6 1.56", "H126": "Ga3 1.55"}, "bader_charges_e": {"Ga3": 1.49, "Ga6": 1.48, "H125": -0.4, "H126": -0.38}, "gap_eV": {"r²SCAN+rVV10": 3.31, "HSE06-D3(BJ)": 4.19}, "dipole_e_Å": 0.9, "other_bonds_since_the_reactants": "Ga1–H119 formed, and Sc4–H119 parted"}, {"state": "saddle 1", "is": "a saddle", "energy_eV": 1.42, "lengths_Å": {"H125–H126": 0.77, "Ga6–H125": 2.58, "Ga3–H126": 2.53}, "angles_deg": {"Ga6–H125–H126": 114, "Ga3–H126–H125": 123}, "imaginary_wavenumber_per_cm": 326, "stiff_vibrations_per_cm": [1882, 3875], "bonded_neighbours_Å": {"Ga3": "N13 1.98, N17 1.99, N15 2.00", "Ga6": "N17 1.96, N16 1.98, N20 1.98", "H125": "H126 0.77", "H126": "H125 0.77"}, "bader_charges_e": {"Ga3": 1.15, "Ga6": 1.11, "H125": -0.04, "H126": -0.03}, "moments_muB": {"cell": 0.0, "Ga3": -0.48, "Ga6": 0.43}, "gap_eV": {"r²SCAN+rVV10": 1.11, "HSE06-D3(BJ)": 1.55}, "dipole_e_Å": 0.93, "other_bonds_since_the_reactants": "Ga1–H119 formed, and Sc4–H119 parted"}, {"state": "intermediate 2", "is": "a minimum", "energy_eV": 1.29, "lengths_Å": {"H125–H126": 0.74, "Ga6–H125": 4.47, "Ga3–H126": 3.64}, "stiff_vibrations_per_cm": [1883, 4388], "bonded_neighbours_Å": {"Ga3": "N13 1.97, N17 1.98, N15 2.01", "Ga6": "N17 1.95, N16 1.98, N20 2.00", "H125": "H126 0.74", "H126": "H125 0.74"}, "bader_charges_e": {"Ga3": 1.12, "Ga6": 1.09, "H125": -0.01, "H126": 0.0}, "moments_muB": {"cell": 0.0, "Ga3": -0.52, "Ga6": 0.49}, "gap_eV": {"r²SCAN+rVV10": 1.22, "HSE06-D3(BJ)": 1.65}, "dipole_e_Å": 0.92, "other_bonds_since_the_reactants": "Ga1–H119 formed, and Sc4–H119 parted"}, {"state": "intermediate 3", "is": "a minimum", "energy_eV": 1.31, "lengths_Å": {"H125–H126": 0.74, "Ga6–H125": 5.4, "Ga3–H126": 4.62}, "other_bonds_since_the_reactants": "Ga1–H119 formed, and Sc4–H119 parted"}, {"state": "saddle 2", "is": "a saddle", "energy_eV": 2.15, "lengths_Å": {"H125–H126": 0.77, "Ga6–H125": 3.79, "Ga3–H126": 3.42}, "angles_deg": {"Ga6–H125–H126": 108, "Ga3–H126–H125": 109}, "imaginary_wavenumber_per_cm": 220, "stiff_vibrations_per_cm": [1419, 4010], "bonded_neighbours_Å": {"Ga3": "N17 1.97, N13 1.99, N15 2.01", "Ga6": "N17 1.96, N16 1.98, N20 2.01", "H125": "H126 0.77", "H126": "H125 0.77"}, "bader_charges_e": {"Ga3": 1.12, "Ga6": 1.11, "H125": 0.02, "H126": -0.02}, "moments_muB": {"cell": 0.0, "Ga3": -0.52, "Ga6": 0.5}, "gap_eV": {"r²SCAN+rVV10": 1.37, "HSE06-D3(BJ)": 1.86}, "dipole_e_Å": 0.75}, {"state": "the path's end", "is": "a minimum", "energy_eV": 2.12, "lengths_Å": {"H125–H126": 0.77, "Ga6–H125": 3.52, "Ga3–H126": 3.53}, "stiff_vibrations_per_cm": [1439, 3897], "bonded_neighbours_Å": {"Ga3": "N17 1.97, N13 1.99, N15 2.01", "Ga6": "N17 1.96, N16 1.99, N20 2.01", "H125": "H126 0.77", "H126": "H125 0.77"}, "bader_charges_e": {"Ga3": 1.12, "Ga6": 1.11, "H125": 0.07, "H126": -0.07}, "moments_muB": {"cell": 0.0, "Ga3": -0.52, "Ga6": 0.5}, "gap_eV": {"r²SCAN+rVV10": 1.37, "HSE06-D3(BJ)": 1.86}, "dipole_e_Å": 0.67}, {"state": "the surface after the step", "is": "a minimum", "stiff_vibrations_per_cm": [1881], "bonded_neighbours_Å": {"Ga3": "N13 1.97, N17 1.98, N15 2.01", "Ga6": "N17 1.95, N16 1.98, N20 2.00"}, "bader_charges_e": {"Ga3": 1.12, "Ga6": 1.09}, "moments_muB": {"cell": 0.0, "Ga3": -0.53, "Ga6": 0.49}, "gap_eV": {"r²SCAN+rVV10": 1.23, "HSE06-D3(BJ)": 1.66}, "band_edges_from_the_vacuum_eV": {"r²SCAN+rVV10": {"highest_filled": -4.86, "lowest_empty": -3.63}, "HSE06-D3(BJ)": {"highest_filled": -5.03, "lowest_empty": -3.37}}, "dipole_e_Å": 0.93, "other_bonds_since_the_reactants": "Ga1–H119 formed, and Sc4–H119 parted"}, {"state": "the leaving gas", "is": "a molecule of H₂", "lengths_Å": {"H125–H126": 0.74}, "stiff_vibrations_per_cm": [4432], "bonded_neighbours_Å": {"H125": "H126 0.74", "H126": "H125 0.74"}, "bader_charges_e": {"H125": 0.0, "H126": 0.0}, "homo_lumo_gap_eV": {"r²SCAN+rVV10": 10.91, "HSE06-D3(BJ)": 11.49}}]}, "structures": {"about": "Positions in Å of the reacting groups and the atoms that hold them, with the vacuum along +z. The slab is periodic in its plane, so two bonded atoms may be printed a cell apart. The minima and saddles are r²SCAN+rVV10's.", "the path's start": "Ga3 0.93 1.61 16.52; Ga6 3.61 3.20 16.52; N13 1.78 -0.01 15.76; N15 -0.91 1.57 15.76; N16 4.52 1.60 15.78; N17 1.82 3.18 15.76; N20 4.60 4.74 15.75; H125 3.68 3.23 18.07; H126 0.93 1.58 18.07", "saddle 1": "Ga3 0.92 1.58 16.51; Ga6 3.69 3.17 16.46; N13 1.84 -0.02 15.79; N15 -0.92 1.56 15.73; N16 4.56 1.57 15.70; N17 1.85 3.18 15.79; N20 4.61 4.78 15.75; H125 2.70 2.53 18.76; H126 2.03 2.17 18.71", "saddle 2": "Ga3 0.96 1.61 16.52; Ga6 3.61 3.17 16.50; N13 1.83 -0.02 15.78; N15 -0.90 1.57 15.77; N16 4.52 1.60 15.70; N17 1.81 3.20 15.73; N20 4.61 4.75 15.77; H125 3.70 -0.11 18.40; H126 3.01 -0.44 18.33", "the path's end": "Ga3 0.96 1.62 16.52; Ga6 3.60 3.17 16.52; N13 1.80 -0.02 15.76; N15 -0.90 1.57 15.77; N16 4.52 1.59 15.74; N17 1.81 3.21 15.74; N20 4.60 4.74 15.77; H125 4.08 0.16 18.30; H126 3.42 -0.23 18.26"}, "notes_on_the_results": {"doubts": ["The products apart lie below the path's end, so the surface or the molecule has rearranged, and the desorption energy is no plain binding energy.", "At saddle 2 none of the step's own bonds is clearly forming or breaking: each is either well beyond a bond's length or little changed by the unstable mode, in which H119 moves most. So it's either a very loose saddle or that of another motion on the way, such as a group's turning. Values that rest on it are this path's, and a better path may lie lower."]}, "run_times": ["relaxations with the learned potential PET-MAD and D3(BJ) (126 atoms): 29 s on 8 vCPUs (Intel Xeon).", "search for the step's paths with the learned potential PET-MAD and D3(BJ) (126 atoms): 735 s on 16 vCPUs (AMD EPYC).", "r²SCAN+rVV10 relaxation in our DFT code, with the learned potential PET-MAD choosing the steps, 4 runs (124 to 126 atoms): 100 to 1,027 s each on 16 vCPUs (AMD EPYC, Intel Xeon, Intel Xeon 6975P-C).", "r²SCAN+rVV10 single point in our DFT code, with a search for lower electronic states, 12 runs (124 to 126 atoms): 321 to 805 s each on 16 vCPUs (AMD EPYC, Intel Xeon).", "r²SCAN+rVV10 search for saddles and their ends in our DFT code, with the learned potential PET-MAD choosing the steps (126 atoms): 36,864 s on 16 vCPUs (AMD EPYC).", "r²SCAN+rVV10 relaxation of a molecule in our DFT code, with the learned potential PET-MAD choosing the steps (2 atoms): 18 s on 8 vCPUs (Intel Xeon).", "r²SCAN+rVV10 single point of a molecule in our DFT code, with a search for lower electronic states (2 atoms): 22 s on 8 vCPUs (AMD EPYC).", "rev-vdW-DF2 single point of a molecule in our DFT code, with a search for lower electronic states (2 atoms): 17 s on 8 vCPUs (AMD EPYC 9755).", "RPBE single point of a molecule in our DFT code, with a search for lower electronic states (2 atoms): 5 s on 8 vCPUs (AMD EPYC).", "HSE06-D3(BJ) single point of a molecule in our DFT code, with a search for lower electronic states (2 atoms): 24 s on 8 vCPUs (Intel Xeon).", "rev-vdW-DF2 single point in our DFT code, with a search for lower electronic states, 2 runs (126 atoms): 121 to 389 s each on 16 vCPUs (AMD EPYC 9755, Intel Xeon).", "RPBE single point in our DFT code, with a search for lower electronic states, 2 runs (126 atoms): 133 to 184 s each on 16 vCPUs (AMD EPYC).", "HSE06-D3(BJ) single point in our DFT code, with a search for lower electronic states, 2 runs (126 atoms): 26 to 31 s each on one H100.", "rev-vdW-DF2 single points on 5 structures in our DFT code, with a search for lower electronic states (126 atoms): 1,570 s on 16 vCPUs (AMD EPYC).", "RPBE single points on 5 structures in our DFT code, with a search for lower electronic states (126 atoms): 1,014 s on 16 vCPUs (AMD EPYC).", "HSE06-D3(BJ) single points on 5 structures in our DFT code, with a search for lower electronic states (126 atoms): 131 s on one H100.", "r²SCAN+rVV10 force constants by finite differences in our DFT code, 7 runs (124 to 126 atoms): 837 to 5,485 s each on 16 vCPUs (AMD EPYC, Intel Xeon).", "r²SCAN+rVV10 force constants by finite differences in our DFT code (2 atoms): 25 s on 8 vCPUs (AMD EPYC).", "ωB97M-V single point in our DFT code, with a search for lower electronic states (126 atoms): 76 s on one H100."]}